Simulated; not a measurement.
{"title": "Selective deposition: RuO₄ [ruthenium tetroxide] on a layer of the inhibitor EtSH [ethanethiol] on bare Cu(111)", "layer": {"each_molecule_binds_by": "EtSH → C₂H₅S* + ½ H₂", "molecules_in_the_full_cell": 9, "molecules_per_nm2": 6.1, "note": "The layer is taken as given here, whether or not it would form and last at a process's temperature."}, "notation": "A star marks what is bound to the surface, and an inhibitor's group is written as its formula in square brackets.", "series": [{"series": "Selective deposition: RuO₄ [ruthenium tetroxide] on a layer of EtSH [ethanethiol] on each surface", "what_changes": "the surface"}, {"series": "Selective deposition: each precursor on a layer of EtSH [ethanethiol] on bare Cu(111)", "what_changes": "the precursor"}, {"series": "Selective deposition: RuO₄ [ruthenium tetroxide] on a layer of each inhibitor on bare Cu(111)", "what_changes": "the inhibitor"}], "method": {"slab": "The slab was cut from the bulk crystal, with 4 atomic layers. The lowest 2 are held at the bulk's places. Its pattern was then repeated in a wider cell. Learned potentials proposed the layer's packing. For this record DFT relaxed all but the 54 held atoms of the slab's 180 (Cu₁₀₈C₁₈H₄₅S₉), in a periodic cell of 13.08 by 13.08 Å at 120° (1.48 nm²) that is 27.5 Å high. Those atoms and that height are the full layer's.", "dft": "Plane-wave PAW DFT, with a cutoff of 540 eV (around which the plane waves fade out), a 2×2 mesh of k-points shifted from Γ by 0.5 and 0.5 of a step, Gaussian smearing of 0.2 eV and a dipole correction. Each gas is one molecule in a box, at the same cutoff. Structures were converged on r²SCAN+rVV10's own forces, to 0.05 eV/Å, or at worst 0.1, unless a doubt says otherwise, by our optimiser, in which a learned potential only chooses the next point. Each energy is then a single point with a search for lower electronic states, magnetic ones included. The values in optB88-vdW and rev-vdW-DF2 are such single points on r²SCAN+rVV10's structures, and not those methods' own minima or saddles.", "search": "The structures were proposed by the potential PET-MAD (PET-MAD-S 1.6, learned from r²SCAN without spin), with D3(BJ) added. For binding, the whole precursor was dropped on the layer from up to 30 starts, and the lowest were briefly annealed with the layer. A reaction's own start counts as bound too, unless the potential's way in to it has a hump that would hinder it. A lower start behind such a hump is noted, or listed as a reaction if it binds by over 1.8 eV. Each search's energies count from the lowest, in DFT, of a few forms of the layer alone, among them any lower one that it had itself made. These reactions were searched, unless a note says otherwise: the sort that is fastest on the clean face and up to two others, at the roomiest places that the layer leaves, and the likeliest of a few sorts of attack on the inhibitor. For each, the precursor was lowered into the layer from up to 30 starts, held with its bonds half made, and annealed. The lowest structures were climbed to saddles, or scanned along those bonds. Where the top was low, the precursor was also drawn back out by stages, to look for a higher point on its way in. DFT then converged the best path's top and its products, but didn't follow the path between them. A saddle has a negative curvature in DFT along the reacting bonds, and may have soft unstable motions besides. Where none was reached, the top is a structure that springs held, without the springs' energy, which can lie above or below the true saddle. Where the way in has a top too, the values are for the one whose free energy at 500 K is estimated to be higher, and each rate takes whichever is higher by its own method and temperature. A second learned potential also annealed some of the best structures, and its structure is used where DFT found that clearly lower. A lower pose or path, or another reaction altogether, may exist.", "warnings": "The optimiser's points go through the program's interface for dynamics, which can warn of a trajectory's energy whenever the search jumps to an unrelated structure. A real change of electronic state at a given structure shows against its single point, and is then listed as a doubt.", "states": "All of these are r²SCAN+rVV10's, unless a key names another method. An atom's number is its place in the cell, and a bonded neighbour is any atom within about 1.3 times the sum of the covalent radii, which at a saddle can be a mere contact. Energies count from the surface before the step, with any arriving gas far away. Atoms' moments are Hirshfeld's. The dipole is the whole cell's, and is positive where its positive end is on top. The room above a site is the mean distance to the inhibitors' nearest heavy atom from points 1.5, 3 and 4.5 Å above it, each counted up to 6 Å. Positions are those of the precursor and the atoms that hold it, with the vacuum along +z.", "rates": "Rates are by transition-state theory, from each named method's energies on r²SCAN+rVV10's structures, with a value for each temperature. The spread is the range of the methods' logarithms. rev-vdW-DF2 and optB88-vdW are close kin, so their agreement shows little. Gases are ideal, with their translation, rigid rotation, symmetry number and spin. Vibrations from the clean face are r²SCAN+rVV10's harmonic ones for the same sort of state without the inhibitor, so they leave out any entropy that crowding takes. Estimated vibrations come from a rule of ours, which turns a gas's rigid motions into soft vibrations and is fitted to calculated ones, so their prefactors are only typical ones. On 919 calculated states, most of them outside that fit, it misses the free energy's thermal part by 12% on average (about 13-fold in a rate at 280 °C), and by far more with bulky ligands, so it's shifted to match a like calculated state where there is one. Every site is taken to cover 0.2 nm², to match the calculated one, to ignore its neighbours and to trap each molecule that strikes it while it's empty. Desorption follows from that by detailed balance. “At once” marks a constant over kT/h, about 10¹³ s⁻¹, where this theory fails and no spread is given. A reaction's rate is how fast an unreacted site is converted for good, if that were its only reaction. A product can fall back until its by-product leaves, or until a further step uses it up, which is assumed to take a second. Only the time that a site spends unreacted is counted, so a rate can exceed that step's. The rate includes the wait for a molecule, so it can't exceed the collisions, and methods that all reach that limit may still differ on the barrier. Tunnelling, other conformers and a weakly bound molecule's free gliding are left out, so the spread isn't the whole error. These are single steps on an ideal face, and not rates of growth."}, "known_errors": ["This method's transition states missed our check against measurements: r²SCAN+rVV10 put 18 of 19, mostly of small molecules on silicon and metals, lower against the gas than experiments do, and was off by 0.38 eV on average (76% of their mean size, or 3.7 decades in a rate at 250 °C), and rev-vdW-DF2 by 0.30 eV (59%). A second check judged r²SCAN+rVV10's mean errors by pass marks that we fixed beforehand. Its measurements are mostly of small molecules, and its desorptions mostly of weakly bound ones, near 200 K. The 55 free-energy barriers to desorption from metals were 22% off, mostly too high, which passes, but is no better than guessing one value for all (rev-vdW-DF2 was 30% off, mostly too low, and misses). Without Au and Ag r²SCAN+rVV10's error is 32%, which would miss. The 31 on bare oxides and graphite were 18% off, which passes (rev-vdW-DF2 was 29% off, and misses). The 20 prefactors of desorption were 1.5 decades off, mostly too high, which only just passes, but is no better than guessing one value for all. The 16 free-energy barriers to a first reaction on metals were 26% off, mostly too low, which misses (rev-vdW-DF2 was 26% off, mostly too low, and misses). The 14 free-energy barriers to a layer's decomposition on metals were 51% off, mostly too high, which misses, and is no better than guessing one value for all (rev-vdW-DF2 was 50% off, and misses). The worst was four times too high, in a perfect layer that left its fragments no free site, and 3 more layers gave no value. The 10 chances that a precursor reacts at a collision were 4.2 decades off, too high in 8, which misses, and is no better than guessing one value for all (rev-vdW-DF2 was 4.0 decades off, too high in 8, and misses). About half of those references are our estimates from the dose that saturates a face, whereas the calculation is for its best site. The 12 chances that H₂ or CH₄ reacts at a collision with a metal were 1.6 decades off, too high in 12, which passes (rev-vdW-DF2 was 1.0 decades off, too high in 10, and passes). The 43 full layers' densities were 27% off, which misses. On metals the outcome was right for 42 of 43 molecules that react on heating, and 18 of 27 that leave whole, which misses. Another 5 of its slowest cases hadn't ended. No rate was checked for a precursor of Mo, Ru or Hf, on a native oxide, or for any precursor on a layer.", "The layer is one packing in a small periodic cell, on an ideal slab, and a missing molecule repeats in every cell. A real layer has a range of gaps, and boundaries and dirt, and can spread aside to make room. A co-reactant can also change it, as by hydrolysing a silane's remaining ligands. So these numbers don't say whether a real film grows. No barrier in a layer has been checked against a measurement.", "Forty cases on layers were searched again, from another seed and with twice the effort. In r²SCAN+rVV10, 76 bound states moved by 0.06 eV on average (5% of the binding), and three were lower by 0.2 to 0.9 eV. 126 reactions' tops moved by 0.15 eV (13% of their mean distance from the gas's level): 12 were lower by 0.2 to 1.3 eV, and 14 higher by 0.2 to 1.0. So the fastest rate at 250 °C moved over a hundredfold on 17 of 75 faces. Both searches share their potentials and their rules for sites, and can miss the same path.", "Outside the rates, energies are electronic ones, extrapolated to no smearing, with no zero-point, thermal or entropy terms and no spin–orbit coupling. They hold for this slab and coverage, and the slab's size wasn't varied for this case.", "These are calculated steps on ideal slabs, and no forecast of whether or where a film grows, even where the methods agree. A rule that we built on such steps called 22 of 50 published cases of selective deposition rightly (44%), where always saying “no selectivity” gets 25."], "on_the_full_layer": {"the_layer_alone": {"room_above_the_roomiest_site_Å": 1.9, "work_function_eV": 3.17, "dipole_e_Å": 1.45}, "binding": {"doubts": ["Some of these results are doubtful; see the notes after them."], "value": {"quantity": "adsorption energy of the whole precursor, which is negative where it binds", "eV": {"r²SCAN+rVV10": -1.06, "optB88-vdW": -1.0, "rev-vdW-DF2": -0.85}, "agreement": "The slab's 3 methods with dispersion agree on the sign, and span 0.21 eV, or 20% of r²SCAN+rVV10's value."}, "held_by": "the charge that it has traded with the surface, with no bond or hydrogen bond, going by distances", "shortest_distances_Å": {"its O to an inhibitor's H": 2.44}, "height_of_its_Ru_above_the_undisturbed_layer's_highest_heavy_atom_Å": 2.3, "bader_charge_of_the_bound_molecule_e": -0.6, "notes_on_the_results": {"doubts": ["The bound precursor is partly or wholly an ion, with no bond to the face or the layer. Such ions repel, so this binding holds only for about one to a cell, and doesn't show that they would fill the sites. No hybrid checked that transfer of charge, which semilocal functionals tend to overstate."]}}, "reactions": [{"sort": "scission of its Ru–O bond", "equation": "RuO₄ → RuO₃* + O*", "outcome": "Its products didn't keep their bonds as DFT relaxed them."}, {"sort": "an attack at a C–H bond of the inhibitor's, whose carbon is bonded to C and S", "equation": "[C₂H₄S]H* + RuO₄ → [C₂H₄S]ORuO₂(OH)*", "outcome": "DFT converged a saddle, which in the learned potential leads from the whole precursor to the products. On the way in between the inhibitors, the potential found no hump that lay above both its own top of the reaction and a level 1.1 eV under the gas.", "doubts": ["Some of these results are doubtful; see the notes after them."], "values": [{"quantity": "energy of the saddle, from the layer and the gas apart", "eV": {"r²SCAN+rVV10": 0.02, "optB88-vdW": 0.16, "rev-vdW-DF2": 0.31}, "agreement": "The slab's 3 methods with dispersion agree on the sign, and span 0.29 eV."}, {"quantity": "barrier, from the bound precursor to the saddle", "eV": {"r²SCAN+rVV10": 1.08, "optB88-vdW": 1.16, "rev-vdW-DF2": 1.16}, "agreement": "The slab's 3 methods with dispersion span 0.08 eV, or 7% of r²SCAN+rVV10's value."}, {"quantity": "reaction energy with all the products on the surface, from the layer and the gas apart", "eV": {"r²SCAN+rVV10": -1.83, "optB88-vdW": -1.45, "rev-vdW-DF2": -1.22}, "agreement": "The slab's 3 methods with dispersion agree on the sign, and span 0.61 eV, or 33% of r²SCAN+rVV10's value."}], "states": [{"state": "the reaction's top", "energy_eV": 0.02, "lengths_Å": {"H132–O182": 1.07, "C126–O183": 2.88, "C126–H132": 1.55}, "height_of_its_Ru_above_the_undisturbed_layer's_highest_heavy_atom_Å": 1.4, "bonded_neighbours_Å": {"C126": "H131 1.09, C125 1.50, S127 1.75", "H132": "O182 1.07", "O182": "H132 1.07, Ru181 1.83", "O183": "Ru181 1.74"}, "bader_charges_e": {"C126": -0.23, "H132": 0.49, "O182": -0.93, "O183": -0.76}, "moments_muB": {"cell": 0.69, "C126": -0.23, "H132": -0.02, "O182": -0.03, "O183": 0.26}, "work_function_eV": 4.66, "dipole_e_Å": 0.23}, {"state": "the products on the surface", "energy_eV": -1.83, "lengths_Å": {"H132–O182": 0.98, "C126–O183": 1.25, "C126–H132": 2.6}, "height_of_its_Ru_above_the_undisturbed_layer's_highest_heavy_atom_Å": 1.1, "bonded_neighbours_Å": {"C126": "H131 1.09, O183 1.25, C125 1.48", "H132": "O182 0.98", "O182": "H132 0.98, Ru181 1.91", "O183": "C126 1.25, Ru181 2.02"}, "bader_charges_e": {"C126": 0.88, "H132": 0.55, "O182": -1.04, "O183": -1.14}, "moments_muB": {"cell": 1.0, "C126": 0.01, "H132": 0.0, "O182": 0.0, "O183": 0.01}, "work_function_eV": 4.32, "dipole_e_Å": 0.51}], "positions_Å": {"the reaction's top": "C125 3.20 9.64 16.56; C126 4.22 9.57 15.47; S127 3.73 8.91 13.92; H131 4.95 10.36 15.38; H132 4.98 8.32 15.99; Ru181 6.24 7.93 18.00; O182 5.29 7.44 16.51; O183 6.04 9.63 17.70; O184 5.43 7.42 19.41; O185 7.87 7.44 17.82"}, "notes_on_the_results": {"doubts": ["Its product has a RuC₂H₅O₄ with no bond to the face or the layer. Whether that would stay wasn't calculated.", "Bonds that the equation doesn't show have changed in the products on the surface (C126–S127 parted), and its energy includes that."]}}], "note_on_the_rates": "They have each molecule wait as the bound ion, whose coverage isn't known. For the gas meeting an empty site, which is an upper limit, the fastest has a log10 rate of -0.4 per site per second at 150 °C in r²SCAN+rVV10.", "rates": {"celsius": [150, 250, 350], "gas_pressure_Pa": 10, "log10_collisions_with_a_site_per_second": [4.3, 4.3, 4.2], "the_whole_molecule": {"vibrations": "estimated", "entropy_of_adsorption_J_per_mol_K_at_250_C_and_1_bar": -141, "desorption": {"log10_prefactor_per_second_at_250_C": 15.4, "arrhenius_activation_energy_eV_at_250_C": {"r²SCAN+rVV10": 0.95, "rev-vdW-DF2": 0.74, "optB88-vdW": 0.89}, "log10_rate_constant_per_second": {"r²SCAN+rVV10": [4.0, 6.2, 7.7], "rev-vdW-DF2": [6.5, 8.3, 9.4], "optB88-vdW": [4.8, 6.9, 8.2], "spread": [2.5, 2.1, 1.7]}}, "log10_share_of_sites_taken_if_it_did_not_react": {"r²SCAN+rVV10": [-0.2, -2.0, -3.5], "rev-vdW-DF2": [-2.2, -4.0, -5.2], "optB88-vdW": [-0.6, -2.6, -4.0], "spread": [2.0, 2.0, 1.7]}}, "reactions": [{"equation": "[C₂H₄S]H* + RuO₄ → [C₂H₄S]ORuO₂(OH)*, where the inhibitor's group is in square brackets", "vibrations": "estimated", "over_its_transition_state_from_the_bound_molecule": {"log10_prefactor_per_second_at_250_C": 11.6, "arrhenius_activation_energy_eV_at_250_C": {"r²SCAN+rVV10": 1.03, "rev-vdW-DF2": 1.11, "optB88-vdW": 1.11}, "log10_rate_constant_per_second": {"r²SCAN+rVV10": [-0.7, 1.6, 3.2], "rev-vdW-DF2": [-1.6, 0.9, 2.6], "optB88-vdW": [-1.6, 0.9, 2.6], "spread": [0.9, 0.7, 0.6]}}, "log10_reverse_rate_constant_per_second": {"r²SCAN+rVV10": [-9.4, -5.1, -2.2], "rev-vdW-DF2": [-5.6, -2.0, 0.5], "optB88-vdW": [-6.5, -2.7, -0.2], "spread": [3.8, 3.1, 2.7]}, "log10_chance_that_a_colliding_molecule_reacts_before_it_leaves": {"r²SCAN+rVV10": [-4.7, -4.6, -4.5], "rev-vdW-DF2": [-8.1, -7.3, -7.4], "optB88-vdW": [-6.4, -6.0, -5.8], "spread": [3.4, 2.7, 2.9]}, "log10_rate_per_site_per_second": {"r²SCAN+rVV10": [-0.9, -0.3, -0.2], "rev-vdW-DF2": [-3.8, -3.1, -3.1], "optB88-vdW": [-2.2, -1.7, -1.6], "spread": [2.9, 2.8, 2.9]}}]}}, "on_the_layer_with_one_molecule_missing": {"the_layer_alone": {"room_above_the_roomiest_site_Å": 2.8, "work_function_eV": 3.28, "dipole_e_Å": 1.36}, "binding": {"doubts": ["Some of these results are doubtful; see the notes after them."], "value": {"quantity": "adsorption energy of the whole precursor, which is negative where it binds", "eV": {"r²SCAN+rVV10": -3.02, "optB88-vdW": -2.48, "rev-vdW-DF2": -2.25}, "agreement": "The slab's 3 methods with dispersion agree on the sign, and span 0.77 eV, or 25% of r²SCAN+rVV10's value."}, "held_by": "bonding of its O to the face's Cu", "shortest_distances_Å": {"its O to the face's Cu": 1.9}, "height_of_its_Ru_above_the_undisturbed_layer's_highest_heavy_atom_Å": -1.5, "bader_charge_of_the_bound_molecule_e": -1.48, "notes_on_the_results": {"doubts": ["The search moved inhibitors by up to 1.6 Å across the face, and the energies include that. No barrier to those moves was calculated, so the layer may block more than this shows."]}}, "reactions": [{"sort": "scission of its Ru–O bond", "equation": "RuO₄ → RuO₃* + O*"}], "not_searched": ["No further reaction was searched, since in the learned potential the precursor reacts freely with the face itself."], "rates": {"celsius": [150, 250, 350], "gas_pressure_Pa": 10, "log10_collisions_with_a_site_per_second": [4.3, 4.3, 4.2], "the_whole_molecule": {"vibrations": "estimated", "entropy_of_adsorption_J_per_mol_K_at_250_C_and_1_bar": -172, "desorption": {"log10_prefactor_per_second_at_250_C": 17.0, "arrhenius_activation_energy_eV_at_250_C": {"r²SCAN+rVV10": 3.0, "rev-vdW-DF2": 2.24, "optB88-vdW": 2.47}, "log10_rate_constant_per_second": {"r²SCAN+rVV10": [-18.8, -11.9, -7.3], "rev-vdW-DF2": [-9.7, -4.5, -1.1], "optB88-vdW": [-12.4, -6.7, -2.9], "spread": [9.1, 7.4, 6.2]}}, "log10_share_of_sites_taken_if_it_did_not_react": {"r²SCAN+rVV10": [0.0, 0.0, 0.0], "rev-vdW-DF2": [0.0, 0.0, 0.0], "optB88-vdW": [0.0, 0.0, 0.0], "spread": [0.0, 0.0, 0.0]}}, "reactions": [{"equation": "RuO₄ → RuO₃* + O*"}]}}, "run_times": ["annealing of the layer with the learned potential PET-MAD and D3(BJ), 2 runs (172 to 180 atoms): 534 to 628 s each on 16 vCPUs (Intel Xeon).", "search for the precursor's poses on the layer with the learned potential PET-MAD and D3(BJ), 2 runs (177 to 185 atoms): 707 to 914 s each on 16 vCPUs (AMD EPYC).", "search for the precursor's reaction in the layer with the learned potential PET-MAD and D3(BJ), 3 runs (177 to 185 atoms): 3,093 to 3,563 s each on 16 vCPUs (AMD EPYC, Intel Xeon).", "r²SCAN+rVV10 relaxation of a molecule in the DFT code, with the learned potential PET-MAD choosing the steps (5 atoms): 27 s on 8 vCPUs (AMD EPYC).", "r²SCAN+rVV10 single point of a molecule in the DFT code, with a search for lower electronic states (5 atoms): 35 s on 8 vCPUs (AMD EPYC).", "r²SCAN+rVV10 relaxation, with the learned potential PET-MAD choosing the steps, 13 runs (172 to 185 atoms): 123 to 1,843 s each on 16 vCPUs (AMD EPYC, Intel Xeon).", "anneals by molecular dynamics, and relaxations with a learned potential, and not DFT, 8 runs (177 to 185 atoms): 71 to 246 s each on one shared H100.", "r²SCAN+rVV10 single point, with a search for lower electronic states, 10 runs (172 to 185 atoms): 1,027 to 6,356 s each on 16 vCPUs (AMD EPYC, Intel Xeon).", "r²SCAN+rVV10 search for a saddle in the DFT code, with the learned potential PET-MAD choosing the steps, 5 runs (177 to 185 atoms): 443 to 1,905 s each on 16 vCPUs (AMD EPYC, Intel Xeon).", "r²SCAN+rVV10 search for a saddle in the DFT code, with the learned potential PET-MAD choosing the steps, 3 runs (177 to 185 atoms): 1,075 to 8,962 s each on 32 vCPUs (AMD EPYC, Intel Xeon).", "r²SCAN+rVV10 single point, with a search for lower electronic states, 5 runs (177 to 185 atoms): 580 to 2,228 s each on 32 vCPUs (AMD EPYC, Intel Xeon).", "r²SCAN+rVV10 relaxation, with the learned potential PET-MAD choosing the steps, 2 runs (185 atoms): 4,612 to 8,527 s each on 32 vCPUs (Intel Xeon).", "rev-vdW-DF2 single point, with a search for lower electronic states, 4 runs (172 to 180 atoms): 1,254 to 3,063 s each on 16 vCPUs (Intel Xeon).", "optB88-vdW single point, with a search for lower electronic states, 4 runs (172 to 180 atoms): 564 to 5,717 s each on 16 vCPUs (AMD EPYC, Intel Xeon).", "rev-vdW-DF2 single point of a molecule in the DFT code, with a search for lower electronic states (5 atoms): 14 s on 8 vCPUs (AMD EPYC).", "optB88-vdW single point of a molecule in the DFT code, with a search for lower electronic states (5 atoms): 13 s on 8 vCPUs (AMD EPYC).", "rev-vdW-DF2 single point, with a search for lower electronic states, 6 runs (177 to 185 atoms): 632 to 1,321 s each on 32 vCPUs (AMD EPYC, Intel Xeon).", "optB88-vdW single point, with a search for lower electronic states, 6 runs (177 to 185 atoms): 583 to 2,379 s each on 32 vCPUs (AMD EPYC, Intel Xeon)."]}